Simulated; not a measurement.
{"formula": "Na2TmYTe4", "space_group": "P2/m", "property": "effective masses", "method": {"name": "r²SCAN+rVV10 without spin–orbit coupling or phonons, as the bare bands' conductivity masses, averaged over each edge's carriers at 300 K", "program": "Our DFT code and BoltzTraP2 26.3.1", "known_error": "We have no test with 4f electrons in the core, and in our tests against HSE06 with spin–orbit coupling, r²SCAN's mean masses were 8% off for the electrons of 12 semiconductors and 13% off for the holes of nine, which were mostly too light."}, "notes": ["A carrier's mass is the harmonic mean over directions.", "The distance to the next band is the least at one k-point, among the states within 0.1 eV of the edge.", "Spin–orbit coupling on its heavy atoms can change the masses markedly.", "Real 4f levels, which are left out, can lie within the gap, and then take the place of a band edge.", "Coordinates of k are in the reciprocal axes of the conventional cell.", "The remaining notes are on the crystal's structure and ground state.", "Tm is calculated as trivalent, with its 4f electrons held in the core, so their moment and levels are left out. Its PAW file is pslibrary's, regenerated with an added f projector that was set by agreement with VASP.", "Tm's empty 4f level may really lie below the conduction band, and narrow the gap.", "The gap in r²SCAN+rVV10 is typically 20 to 30% too narrow, by our tests.", "With spin–orbit coupling a gap in r²SCAN+rVV10 is usually too narrow, so it needn't be nearer the real one than the gap without.", "The ground state's values with spin–orbit coupling are our DFT code's without it, plus the changes that VASP finds in r²SCAN, since our DFT code can't add it with our PAW files that hold 4f electrons in the core."], "caution": "The crystal's structure or ground state is in some doubt; see the notes after the results.", "values": {"electron_mass_mₑ": 0.49, "electron_masses_by_direction_mₑ": {"along b": 0.42, "at 3° from a": 0.43, "at 3° from the normal to the ab plane": 0.68}, "electron_density_of_states_mass_mₑ": 1.1, "effective_density_of_conduction_states_at_300_K_per_cm3": 2.8e+19, "conduction_bottom_at": "zone-boundary point k = (0.5, 0.5, −0.5)", "distance_to_the_next_conduction_band_eV": 0.01, "hole_mass_mₑ": 0.53, "hole_masses_by_direction_mₑ": {"along a": 0.38, "along b": 0.38, "normal to the ab plane": 2.5}, "hole_density_of_states_mass_mₑ": 1.0, "effective_density_of_valence_states_at_300_K_per_cm3": 2.7e+19, "valence_top_at": "Γ", "distance_to_the_next_valence_band_eV": 0.0}, "structure": {"cell": {"a": 7.567, "b": 4.371, "c": 7.84, "beta": 108.76}, "sites": [["Na", "1a", 0, 0, 0], ["Na", "1e", 0.5, 0.5, 0], ["Tm", "1f", 0, 0.5, 0.5], ["Y", "1g", 0.5, 0, 0.5], ["Te", "2m", 0.2412, 0, 0.7329], ["Te", "2n", 0.2519, 0.5, 0.2652]], "relaxed_in": "r²SCAN+rVV10", "starting_structure": "a calculated one from the Alexandria database"}, "ground_state": {"method": "r²SCAN+rVV10", "program": "our DFT code", "energy_above_hull_meV_per_atom": 1, "magnetic_order_without_4f_moments": "none"}, "notes_on_the_results": {"notes": ["The conduction band comes within 0.02 eV of its bottom at Γ too.", "Two bands meet at the valence top, to within 5 meV.", "The remaining notes are on the crystal's structure and ground state.", "The ground state's band edges weren't searched for again with spin–orbit coupling, so its gap with that may be too wide."]}, "run_times": {"this_property": ["Our DFT code, r²SCAN+rVV10 single point with band energies, 5 runs (8 atoms, 36 k-points): from 14 s (bands at 320 k-points) to 27 s (bands at 255 k-points) on 16 vCPUs (Intel Xeon), summing to 1.7 min.", "BoltzTraP2, band interpolation and Boltzmann transport (8 atoms, 5 bands, 570 irreducible k-points): 5 s on 4 vCPUs (AMD EPYC).", "Together these used 28 vCPU-minutes."]}}